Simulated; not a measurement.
{"formula": "CuAlGeS4", "space_group": "I-4", "property": "electronic permittivity and Born charges", "method": {"name": "HSE06 perturbation theory, with the ions held, on the structure from r²SCAN", "program": "dft", "known_error": "In our tests of HSE06 on 19 crystals without moments, the electronic permittivity was typically 2% from the measured one, and at worst 35% too low."}, "notes": ["The indices and the reflectance, at normal incidence, hold well below the gap and above the vibrations, and the polarisability is by Clausius and Mossotti's relation. A single permittivity is a mean over directions, and the single index and the reflectance follow from the mean electronic permittivity. The principal indices are listed lowest first, and the birefringence is their spread.", "Tensors have x along a and y in the plane of a and b, and a Born tensor is that of the atom at its site's listed position, with a row for each direction of the field.", "The structure's stability wasn't tested in HSE06.", "The remaining notes are on the crystal's structure and ground state.", "r²SCAN puts Cu's and Ag's filled d levels too high, so such a compound's gap is typically 0.6 to 1.1 eV too narrow, and can close."], "caution": "Some of these results are doubtful; see the notes after them.", "structure": {"cell": {"a": 5.338, "c": 10.031}, "sites": [["Cu", "2a", 0, 0, 0], ["Al", "2b", 0, 0, 0.5], ["Ge", "2c", 0, 0.5, 0.25], ["S", "8g", 0.2452, 0.2498, 0.3719]], "relaxed_in": "r²SCAN", "starting_structure": "a calculated one, made by putting other elements into a structure from the Materials Project or the Crystallography Open Database and relaxing it with the learned potential PET-OMat"}, "values": {"electronic_permittivity": 5.57, "refractive_index": 2.36, "principal_refractive_indices": [2.339, 2.339, 2.402], "birefringence": 0.064, "reflectance_below_the_gap": 0.164, "electronic_polarisability_Å3_per_formula_unit": 20.6, "electronic_permittivity_tensor": [[5.47, 0, 0], [0, 5.47, 0], [0, 0, 5.77]], "born_charges_e": [{"site": "Cu", "mean": 0.66, "tensor": [[0.72, -0.09, 0], [0.09, 0.72, 0], [0, 0, 0.54]]}, {"site": "Al", "mean": 2.66, "tensor": [[2.69, -0.74, 0], [0.74, 2.69, 0], [0, 0, 2.61]]}, {"site": "Ge", "mean": 2.94, "tensor": [[2.65, 0.06, 0], [-0.06, 2.65, 0], [0, 0, 3.51]]}, {"site": "S", "mean": -1.57, "tensor": [[-1.25, 0.09, -0.05], [-0.29, -1.78, 0.71], [-0.04, 0.71, -1.66]]}]}, "ground_state": {"method": "r²SCAN", "program": "dft", "energy_above_hull_meV_per_atom": 0, "magnetic_order": "none"}, "notes_on_the_results": {"notes": ["Those differ slightly, which adds to the error of any difference between the runs, and can by itself fail a check.", "The field's first k-mesh was too coarse, so HSE06's response is from a finer one."]}, "run_times": {"this_property": ["HSE06 single point (7 atoms, 32 k-points): 10 s on 16 vCPUs (AMD EPYC).", "HSE06 DFPT permittivity and Born charges with their ground state (7 atoms, 32 k-points): 4.2 min on 16 vCPUs (AMD EPYC).", "r²SCAN DFPT permittivity and Born charges with their ground state (7 atoms, 32 k-points): 36 s on 4 vCPUs (AMD EPYC).", "r²SCAN DFPT permittivity and Born charges with their ground state (7 atoms, 5×5×5 k-mesh, further k-points of its own for the field's response): 15 s on 16 vCPUs (AMD EPYC).", "HSE06 DFPT permittivity and Born charges with their ground state (7 atoms, 128 k-points, further k-points of its own for the field's response): 61 s on 32 vCPUs (AMD EPYC).", "Together these used 1.8 vCPU-hours."]}}